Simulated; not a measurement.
{"material": "ErZn₁₂ on GaN(10-10)", "family": "contacts to nitride semiconductors", "design": {"semiconductor": "GaN", "face": "(10-10)", "contact": "ErZn12"}, "name": "ErZn₁₂ on GaN(10-10)", "semiconductor": "GaN", "semiconductor_face": "(10-10)", "contact": "ErZn12", "contact_structure": "relaxed from COD 1524775", "contact_space_group": "I4/mmm", "spin": "none, so any magnetic order is left out", "terminating_element": null, "segregated_element": null, "method": "Periodic cells of alternating semiconductor and contact, each with two interfaces and its own orientation of the contact, which takes the strain. The learned potential PET-MAD chose each cell's endings and arrangement. Our DFT code then relaxed all but the semiconductor's middle in r²SCAN (PAW, 480 eV). A barrier joins r²SCAN's Fermi level to the bulk's HSE06 band edges through the electrostatic potential in that middle, with spin–orbit coupling in the valence edge. It and the interface energy are means of the cell's two interfaces. The interface energy is against the bulk semiconductor and the strained contact, whose strain energy is the learned potential's, at the chemical potentials given, which are in the middle of any range that is left free, and against the pure element for any added atoms. That with no reservoir has each cell at the potentials that favour it least, of those that the two crystals allow. A relaxation has settled once its forces are under 0.12 eV/Å and the next step promises under 0.03 eV, or once they are under 0.35 eV/Å and two steps have gained under 0.03 eV.", "check_against_measurements": {"summary": "This method failed its comparison with measurements on such contacts. Against published electron barriers of 13 contacts on GaN and AlN, it was 1.16 eV off (root mean square), though studies of n-type and p-type layers differ by more than that among themselves. Within one study, the difference between two contacts was 1.00 eV off, which is worse than the 0.42 eV of predicting none. AlGaN₂, BN, most compounds and interface energies are unchecked. That comparison came before the search was made to favour stoichiometric faces, and a rerun of most of its cases was still worse than predicting none. The calculated gaps of GaN and AlN are 3.15 and 5.61 eV, against a measured 3.43 (Liu et al., MRS Proceedings) and 6.02 (Physical Review B 82, 075208, 2010). So these values are this method's, and aren't known to be a real contact's.", "properties": {}}, "known_limit": "Where our DFT code holds a lanthanide's 4f shell in the core, it uses pslibrary's PAW files with an added f projector. That projector was set by agreement with VASP, so a repeat in VASP isn't wholly independent.", "notes": ["with one cell, the barrier is that of the arrangement found, and another search could give a different one", "the 4f electrons of Er are held in the core, as for a trivalent atom", "every interface is clean and at 0 K; the search lets the outer 3 to 4 Å of each crystal mix, which for a reactive metal can take up most or all of the contact, as that may be only 11 Å thick", "the search is short and can miss the lowest arrangement, and the barriers have no image lowering or band bending", "the k-mesh is shifted to leave out the zone's centre, so states at a band's very edge aren't sampled; a negative barrier means that the Fermi level lies in the band, and its size is rough", "VASP supplied the band edges' small steps from the k-mesh to the true extrema, and the spin–orbit shift", "the learned potential was given Y in place of Er", "in choosing the cells, any more or less N than a stoichiometric face has was priced at whichever end of the semiconductor's range of chemical potentials favours it least"], "electron_barrier_eV": 1.2, "hole_barrier_eV": 1.95, "hse06_band_gap_eV": 3.15, "interface_energy_J_per_m2": 1.13, "interface_energy_with_no_reservoir_J_per_m2": 1.73, "values_are": "means over the cells", "cells_without_a_result": 0, "barrier_standard_error_eV": 0.27, "barrier_standard_error_is": "from the 0.27 eV by which such a contact's cells usually scatter", "chemical_potentials_against_the_elements_eV": {"Ga": -0.65, "N": -0.65, "Er": -1.35, "Zn": -0.11}, "cells": [{"contact_face": "(110)", "contact_strains_percent": [3.5, 1.4], "area_angstrom2": 66.2, "formula": "Er7Ga62N64Zn52", "electron_barrier_eV": 1.2, "hole_barrier_eV": 1.95, "interface_energy_J_per_m2": 1.13, "k_mesh": [6, 2, 1], "largest_force_eV_per_angstrom": 0.055, "relaxation_settled": true, "thickest_mixed_layer_angstrom": 0.0, "contact_atoms": 59, "contact_atoms_over_3.6_angstrom_from_the_semiconductors": 43, "structure_from_the_learned_potential": {"lattice_angstrom": [[0.0, 5.194, 0.0], [-12.754, 0.0, 0.0], [-0.341, -0.291, 36.636]], "species": ["Zn", "Zn", "Zn", "Zn", "Zn", "Zn", "Zn", "Zn", "Zn", "Zn", "Zn", "Zn", "Zn", "Zn", "Er", "Zn", "Zn", "Er", "N", "Ga", "Ga", "N", "N", "N", "Ga", "Ga", "N", "Ga", "N", "N", "N", "Ga", "Ga", "N", "Ga", "Ga", "N", "Ga", "Ga", "N", "N", "N", "N", "N", "N", "Ga", "Ga", "Ga", "Ga", "Ga", "N", "Ga", "N", "Ga", "N", "Ga", "N", "Ga", "N", "Ga", "N", "Ga", "N", "Ga", "N", "Ga", "N", "Ga", "N", "Ga", "N", "Ga", "N", "Ga", "N", "Ga", "N", "Ga", "N", "Ga", "N", "Ga", "N", "Ga", "N", "Ga", "N", "Ga", "N", "Ga", "N", "Ga", "N", "Ga", "N", "Ga", "N", "Ga", "N", "Ga", "N", "Ga", "N", "Ga", "N", "Ga", "N", "Ga", "N", "Ga", "N", "Ga", "N", "Ga", "Ga", "Ga", "N", "N", "N", "Ga", "N", "N", "Ga", "Ga", "N", "Ga", "N", "Ga", "N", "Ga", "N", "N", "N", "N", "Ga", "Ga", "Ga", "Ga", "N", "Ga", "Ga", "N", "N", "N", "Er", "Zn", "Er", "Zn", "Zn", "Zn", "Er", "Zn", "Zn", "Zn", "Zn", "Zn", "Zn", "Zn", "Zn", "Zn", "Zn", "Zn", "Zn", "Zn", "Zn", "Zn", "Zn", "Zn", "Zn", "Zn", "Zn", "Zn", "Zn", "Zn", "Zn", "Er", "Er", "Zn", "Zn", "Zn", "Zn", "Zn", "Zn", "Zn", "Zn"], "cartesian_positions_angstrom": [[-1.542, 3.254, -15.051], [-7.91, 3.624, -15.012], [-7.943, 0.978, -15.004], [-1.932, 0.684, -14.289], [-5.765, 2.293, -14.179], [-10.109, 2.393, -14.15], [-3.783, 4.029, -14.121], [-12.274, 4.618, -14.042], [0.015, 2.062, -13.495], [-6.408, 4.929, -13.118], [-9.028, 4.872, -13.051], [-4.126, 0.845, -12.636], [-11.034, 0.824, -12.329], [-2.21, 2.697, -12.344], [-7.908, 2.348, -12.067], [-11.091, 3.398, -11.997], [-4.79, 3.194, -11.973], [-1.557, 0.171, -10.664], [-1.627, 3.053, -10.368], [-7.976, 5.08, -10.12], [-4.8, 5.2, -10.041], [-11.126, 3.261, -10.021], [-7.971, 3.171, -10.022], [-4.821, 3.275, -10.022], [-11.114, 5.19, -9.972], [-0.023, 2.611, -9.273], [-6.411, 0.633, -9.222], [-3.176, 2.61, -9.242], [-3.218, 0.659, -9.211], [-12.715, 0.663, -9.182], [-9.5, 0.625, -9.16], [-9.572, 2.572, -9.13], [-6.37, 2.582, -9.127], [-0.023, 3.237, -7.408], [-3.177, 5.194, -7.376], [-0.015, 5.194, -7.359], [-3.176, 3.238, -7.394], [-6.377, 5.178, -7.323], [-9.556, 5.172, -7.297], [-6.374, 3.226, -7.319], [-9.569, 3.221, -7.315], [-4.775, 0.636, -6.449], [-1.6, 0.644, -6.444], [-11.168, 0.634, -6.436], [-7.962, 0.635, -6.422], [-1.595, 2.6, -6.452], [-11.191, 2.592, -6.441], [-4.756, 2.593, -6.436], [-7.971, 2.588, -6.405], [-4.78, 0.0, -4.594], [-4.779, 3.238, -4.604], [-1.595, 0.001, -4.597], [-1.595, 3.237, -4.611], [-11.163, -0.002, -4.59], [-11.166, 3.236, -4.606], [-7.969, -0.003, -4.575], [-7.971, 3.24, -4.585], [-6.377, 2.599, -3.682], [-6.377, 0.642, -3.682], [-3.188, 2.599, -3.682], [-3.188, 0.642, -3.682], [0.0, 2.599, -3.682], [0.0, 0.642, -3.682], [-9.565, 2.599, -3.682], [-9.565, 0.642, -3.682], [-3.188, 0.002, -1.841], [-3.188, 3.239, -1.841], [0.0, 0.002, -1.841], [0.0, 3.239, -1.841], [-9.565, 0.002, -1.841], [-9.565, 3.239, -1.841], [-6.377, 0.002, -1.841], [-6.377, 3.239, -1.841], [-4.783, 2.599, -0.92], [-4.783, 0.642, -0.92], [-1.594, 2.599, -0.92], [-1.594, 0.642, -0.92], [-11.16, 2.599, -0.92], [-11.16, 0.642, -0.92], [-7.971, 2.599, -0.92], [-7.971, 0.642, -0.92], [-1.594, 0.002, 0.92], [-1.594, 3.239, 0.92], [-11.16, 0.002, 0.92], [-11.16, 3.239, 0.92], [-7.971, 0.002, 0.92], [-7.971, 3.239, 0.92], [-4.783, 0.002, 0.92], [-4.783, 3.239, 0.92], [-3.188, 2.599, 1.841], [-3.188, 0.642, 1.841], [0.0, 2.599, 1.841], [0.0, 0.642, 1.841], [-9.565, 2.599, 1.841], [-9.565, 0.642, 1.841], [-6.377, 2.599, 1.841], [-6.377, 0.642, 1.841], [0.0, 0.002, 3.682], [0.0, 3.239, 3.682], [-9.565, 0.002, 3.682], [-9.565, 3.239, 3.682], [-6.377, 0.002, 3.682], [-6.377, 3.239, 3.682], [-3.188, 0.002, 3.682], [-3.188, 3.239, 3.682], [-1.591, 2.601, 4.599], [-1.591, 0.643, 4.604], [-11.161, 2.599, 4.592], [-11.163, 0.64, 4.623], [-7.972, 2.598, 4.582], [-7.973, 0.643, 4.604], [-4.779, 2.596, 4.578], [-4.785, 0.644, 4.595], [-4.792, 5.189, 6.423], [-1.573, 5.195, 6.436], [-7.981, 5.199, 6.444], [-4.768, 3.237, 6.41], [-11.167, 3.246, 6.426], [-7.971, 3.245, 6.418], [-11.173, 5.202, 6.475], [-1.582, 3.239, 6.449], [-3.183, 0.641, 7.319], [-6.365, 2.6, 7.294], [-9.569, 2.605, 7.315], [-6.383, 0.646, 7.363], [-3.184, 2.594, 7.349], [-9.565, 0.649, 7.394], [-12.74, 2.611, 7.375], [-0.023, 0.651, 7.43], [-3.188, 5.162, 9.099], [-6.35, 3.255, 9.116], [-9.531, 3.262, 9.141], [-3.233, 3.22, 9.181], [-12.633, 3.277, 9.193], [-6.353, 5.219, 9.212], [-9.579, 5.22, 9.249], [-0.036, 5.223, 9.301], [-7.931, 2.648, 10.031], [-4.754, 0.62, 10.096], [-4.82, 2.591, 10.098], [-11.062, 2.613, 10.129], [-11.171, 0.666, 10.16], [-7.958, 0.664, 10.234], [-1.744, 0.394, 10.38], [-1.503, 2.765, 10.561], [-7.796, 4.422, 11.682], [-3.582, 0.318, 11.96], [-11.293, 0.371, 12.146], [-11.242, 3.038, 12.62], [-5.147, 2.949, 12.655], [-8.242, 1.856, 12.748], [-2.662, 2.867, 13.427], [-0.475, 4.389, 13.597], [-0.368, 1.752, 13.764], [-9.566, 4.487, 13.802], [-6.676, 4.587, 13.908], [-5.962, 1.789, 14.726], [-10.558, 1.718, 14.674], [-4.295, 4.117, 14.866], [-2.034, 0.518, 15.256], [-8.27, 3.264, 15.631], [-8.273, 0.655, 15.634], [-1.803, 3.056, 15.773], [-12.406, 1.773, 16.385], [-6.058, 4.707, 16.552], [-4.09, 1.833, 16.432], [-10.534, 4.69, 16.442], [-9.676, 2.002, 17.332], [-3.25, 4.566, 17.277], [-6.833, 2.009, 17.326], [-0.564, 4.606, 17.283], [-11.531, 0.682, 18.653], [-5.017, 3.279, 18.653], [-5.024, 0.674, 18.698], [-11.509, 3.297, 18.496], [-8.266, 4.574, 18.653], [-1.882, 1.964, 18.633], [-6.912, 1.993, 19.9], [-0.546, 4.637, 20.062], [-9.684, 1.995, 19.909], [-3.168, 4.573, 20.004], [-10.576, 4.541, 20.816], [-4.106, 1.78, 20.839], [-6.004, 4.621, 20.83], [-12.33, 2.123, 20.697]]}, "structure_relaxed_in_r2scan": {"lattice_angstrom": [[0.0, 5.194, 0.0], [-12.754, 0.0, 0.0], [-0.329, -0.34, 36.532]], "species": ["Zn", "Zn", "Zn", "Zn", "Zn", "Zn", "Zn", "Zn", "Zn", "Zn", "Zn", "Zn", "Zn", "Zn", "Er", "Zn", "Zn", "Er", "N", "Ga", "Ga", "N", "N", "N", "Ga", "Ga", "N", "Ga", "N", "N", "N", "Ga", "Ga", "N", "Ga", "Ga", "N", "Ga", "Ga", "N", "N", "N", "N", "N", "N", "Ga", "Ga", "Ga", "Ga", "Ga", "N", "Ga", "N", "Ga", "N", "Ga", "N", "Ga", "N", "Ga", "N", "Ga", "N", "Ga", "N", "Ga", "N", "Ga", "N", "Ga", "N", "Ga", "N", "Ga", "N", "Ga", "N", "Ga", "N", "Ga", "N", "Ga", "N", "Ga", "N", "Ga", "N", "Ga", "N", "Ga", "N", "Ga", "N", "Ga", "N", "Ga", "N", "Ga", "N", "Ga", "N", "Ga", "N", "Ga", "N", "Ga", "N", "Ga", "N", "Ga", "N", "Ga", "N", "Ga", "Ga", "Ga", "N", "N", "N", "Ga", "N", "N", "Ga", "Ga", "N", "Ga", "N", "Ga", "N", "Ga", "N", "N", "N", "N", "Ga", "Ga", "Ga", "Ga", "N", "Ga", "Ga", "N", "N", "N", "Er", "Zn", "Er", "Zn", "Zn", "Zn", "Er", "Zn", "Zn", "Zn", "Zn", "Zn", "Zn", "Zn", "Zn", "Zn", "Zn", "Zn", "Zn", "Zn", "Zn", "Zn", "Zn", "Zn", "Zn", "Zn", "Zn", "Zn", "Zn", "Zn", "Zn", "Er", "Er", "Zn", "Zn", "Zn", "Zn", "Zn", "Zn", "Zn", "Zn"], "cartesian_positions_angstrom": [[-1.54, 3.31, -14.998], [-7.861, 3.654, -14.95], [-7.943, 0.991, -14.961], [-1.937, 0.734, -14.293], [-5.718, 2.276, -14.13], [-10.066, 2.495, -14.107], [-3.786, 4.099, -14.08], [-12.32, 4.639, -13.963], [0.025, 2.078, -13.453], [-6.348, 4.945, -13.117], [-8.922, 4.885, -12.935], [-4.126, 0.853, -12.541], [-10.957, 0.828, -12.373], [-2.215, 2.669, -12.311], [-7.853, 2.354, -12.05], [-11.004, 3.401, -11.977], [-4.799, 3.199, -11.944], [-1.588, 0.154, -10.621], [-1.638, 3.091, -10.343], [-7.977, 5.103, -10.195], [-4.796, 5.208, -10.05], [-11.141, 3.287, -10.008], [-7.973, 3.186, -10.031], [-4.816, 3.282, -9.989], [-11.123, 5.214, -9.987], [-0.032, 2.62, -9.277], [-6.41, 0.636, -9.218], [-3.181, 2.609, -9.225], [-3.199, 0.653, -9.192], [-12.742, 0.667, -9.198], [-9.508, 0.635, -9.169], [-9.569, 2.584, -9.144], [-6.384, 2.586, -9.13], [-0.027, 3.241, -7.402], [-3.181, 5.192, -7.366], [-0.016, 5.195, -7.37], [-3.176, 3.239, -7.373], [-6.382, 5.18, -7.348], [-9.555, 5.177, -7.325], [-6.381, 3.231, -7.31], [-9.569, 3.229, -7.315], [-4.782, 0.636, -6.447], [-1.597, 0.646, -6.442], [-11.168, 0.637, -6.445], [-7.965, 0.636, -6.426], [-1.594, 2.6, -6.446], [-11.188, 2.595, -6.45], [-4.766, 2.594, -6.437], [-7.976, 2.589, -6.409], [-4.782, 0.0, -4.6], [-4.779, 3.238, -4.6], [-1.594, 0.001, -4.6], [-1.594, 3.239, -4.604], [-11.163, -0.0, -4.601], [-11.166, 3.237, -4.607], [-7.969, -0.003, -4.586], [-7.972, 3.239, -4.583], [-6.377, 2.599, -3.682], [-6.377, 0.642, -3.682], [-3.188, 2.599, -3.682], [-3.188, 0.642, -3.682], [0.0, 2.599, -3.682], [0.0, 0.642, -3.682], [-9.565, 2.599, -3.682], [-9.565, 0.642, -3.682], [-3.188, 0.002, -1.841], [-3.188, 3.239, -1.841], [0.0, 0.002, -1.841], [0.0, 3.239, -1.841], [-9.565, 0.002, -1.841], [-9.565, 3.239, -1.841], [-6.377, 0.002, -1.841], [-6.377, 3.239, -1.841], [-4.783, 2.599, -0.92], [-4.783, 0.642, -0.92], [-1.594, 2.599, -0.92], [-1.594, 0.642, -0.92], [-11.16, 2.599, -0.92], [-11.16, 0.642, -0.92], [-7.971, 2.599, -0.92], [-7.971, 0.642, -0.92], [-1.594, 0.002, 0.92], [-1.594, 3.239, 0.92], [-11.16, 0.002, 0.92], [-11.16, 3.239, 0.92], [-7.971, 0.002, 0.92], [-7.971, 3.239, 0.92], [-4.783, 0.002, 0.92], [-4.783, 3.239, 0.92], [-3.188, 2.599, 1.841], [-3.188, 0.642, 1.841], [0.0, 2.599, 1.841], [0.0, 0.642, 1.841], [-9.565, 2.599, 1.841], [-9.565, 0.642, 1.841], [-6.377, 2.599, 1.841], [-6.377, 0.642, 1.841], [0.0, 0.002, 3.682], [0.0, 3.239, 3.682], [-9.565, 0.002, 3.682], [-9.565, 3.239, 3.682], [-6.377, 0.002, 3.682], [-6.377, 3.239, 3.682], [-3.188, 0.002, 3.682], [-3.188, 3.239, 3.682], [-1.592, 2.6, 4.604], [-1.591, 0.643, 4.599], [-11.163, 2.598, 4.598], [-11.164, 0.64, 4.623], [-7.973, 2.597, 4.591], [-7.973, 0.641, 4.606], [-4.781, 2.595, 4.585], [-4.786, 0.642, 4.596], [-4.805, 5.185, 6.427], [-1.58, 5.191, 6.434], [-7.989, 5.196, 6.452], [-4.779, 3.234, 6.414], [-11.179, 3.244, 6.428], [-7.98, 3.241, 6.424], [-11.18, 5.2, 6.48], [-1.595, 3.237, 6.451], [-3.19, 0.636, 7.31], [-6.374, 2.594, 7.311], [-9.584, 2.604, 7.326], [-6.392, 0.64, 7.372], [-3.198, 2.586, 7.354], [-9.574, 0.65, 7.394], [-12.754, 2.604, 7.381], [-0.032, 0.645, 7.427], [-3.204, 5.151, 9.091], [-6.364, 3.249, 9.126], [-9.565, 3.267, 9.139], [-3.237, 3.204, 9.187], [-12.68, 3.266, 9.198], [-6.37, 5.212, 9.233], [-9.601, 5.224, 9.258], [-0.049, 5.214, 9.309], [-7.961, 2.651, 10.035], [-4.756, 0.608, 10.092], [-4.84, 2.585, 10.132], [-11.096, 2.624, 10.146], [-11.192, 0.67, 10.16], [-7.978, 0.672, 10.252], [-1.761, 0.413, 10.37], [-1.539, 2.732, 10.531], [-7.899, 4.43, 11.679], [-3.568, 0.334, 11.909], [-11.287, 0.424, 12.165], [-11.199, 3.079, 12.606], [-5.102, 2.989, 12.63], [-8.166, 1.864, 12.743], [-2.636, 2.852, 13.428], [-0.393, 4.415, 13.664], [-0.315, 1.785, 13.764], [-9.529, 4.513, 13.778], [-6.668, 4.58, 13.879], [-5.94, 1.782, 14.7], [-10.493, 1.704, 14.62], [-4.249, 4.194, 14.798], [-1.946, 0.558, 15.297], [-8.241, 3.256, 15.588], [-8.239, 0.648, 15.618], [-1.716, 3.101, 15.742], [-12.347, 1.75, 16.38], [-6.053, 4.675, 16.512], [-4.023, 1.902, 16.368], [-10.497, 4.724, 16.414], [-9.622, 1.985, 17.315], [-3.222, 4.566, 17.211], [-6.821, 1.999, 17.281], [-0.525, 4.622, 17.279], [-11.488, 0.682, 18.668], [-5.016, 3.299, 18.585], [-4.99, 0.692, 18.614], [-11.443, 3.314, 18.447], [-8.246, 4.558, 18.615], [-1.846, 1.956, 18.581], [-6.882, 1.978, 19.858], [-0.549, 4.633, 19.999], [-9.642, 2.015, 19.877], [-3.159, 4.565, 19.932], [-10.529, 4.515, 20.791], [-4.068, 1.865, 20.722], [-5.98, 4.598, 20.748], [-12.326, 2.167, 20.628]]}}], "notes_on_the_results": {"notes": ["the search could add or remove atoms at the chemical potentials given, as if from a reservoir, and the interface energy includes what that gained; had the two crystals been their only source, with pure elements left over, the same cells would give 1.73 J/m², or less if those elements reacted in turn"]}, "run_times": ["structure search with the learned potential PET-MAD (185 atoms): 961 s on 16 vCPUs (AMD EPYC).", "r²SCAN relaxation in our DFT code (185 atoms): 512 s on 16 vCPUs (Intel Xeon).", "r²SCAN single point in our DFT code (185 atoms): 2,425 s on 16 vCPUs (Intel Xeon)."]}